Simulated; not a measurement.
{"formula": "SbF5", "space_group": "C2/c", "property": "shifts of the vibrations at Γ with pressure", "method": {"name": "harmonic modes at Γ, from force constants by displacements in r²SCAN+rVV10, in cells with 2% less and more volume, with the shape and atoms relaxed", "program": "The DFT code, with our own scripts for the modes and their slopes", "known_error": "In our tests on 14 insulators without moments, half of 62 measured slopes, all under 10 cm⁻¹ per GPa, were met within 0.4, and nine in ten within 1.1."}, "notes": ["A Grüneisen parameter is −d ln ν/d ln V, and a slope is that times the frequency over the bulk modulus, both at zero pressure and 0 K.", "In our tests, two codes' Grüneisen parameters differed by up to 0.15 for lines above 170 cm⁻¹, and mostly by up to 0.4 for those from 90 to 150, and none under 90 was compared. For a line near 90 cm⁻¹ that pressure softens fast, they were −5.9 and −4.4.", "Polar modes are taken at their transverse frequencies.", "The cell's angles change too, so the axes' changes needn't add up to the volume's.", "The values leave out spin–orbit coupling.", "The remaining notes are on the crystal's structure and ground state.", "The gap of a halide in r²SCAN+rVV10 is typically 25 to 35% too narrow, by our tests."], "caution": "The crystal's structure or ground state is in some doubt; see the notes after the results.", "structure": {"cell": {"a": 9.496, "b": 4.891, "c": 7.557, "beta": 113.87}, "sites": [["Sb", "4a", 0, 0, 0], ["F", "4e", 0, 0.1543, 0.25], ["F", "8f", 0.0925, 0.314, 0.959], ["F", "8f", 0.1924, 0.1523, 0.6382]], "relaxed_in": "r²SCAN+rVV10", "starting_structure": "a calculated one from the Alexandria database"}, "values": {"highest_mode_slope_cm-1_per_GPa": 4.5, "highest_mode_gruneisen_parameter": 0.12, "least_gruneisen_parameter_of_modes_from_50_cm-1": 0.0, "modes": [{"frequency_cm-1": 70, "symmetry": "Au", "allowed_in": "infrared", "gruneisen_parameter": 0.7, "slope_cm-1_per_GPa": 2.5, "kinetic_energy_and_motion": "Sb 57%, F 43%"}, {"frequency_cm-1": 75, "symmetry": "Bu", "allowed_in": "infrared", "gruneisen_parameter": 1.6, "slope_cm-1_per_GPa": 6.1, "kinetic_energy_and_motion": "Sb 63%, F 37%"}, {"frequency_cm-1": 84, "symmetry": "Bg", "allowed_in": "Raman", "gruneisen_parameter": 2.0, "slope_cm-1_per_GPa": 9.0, "kinetic_energy_and_motion": "F 100%"}, {"frequency_cm-1": 105, "symmetry": "Ag", "allowed_in": "Raman", "gruneisen_parameter": 2.5, "slope_cm-1_per_GPa": 14.1, "kinetic_energy_and_motion": "F 100%"}, {"frequency_cm-1": 121, "symmetry": "Au", "allowed_in": "infrared", "gruneisen_parameter": 1.1, "slope_cm-1_per_GPa": 7.2, "kinetic_energy_and_motion": "F 99%"}, {"frequency_cm-1": 121, "symmetry": "Bg", "allowed_in": "Raman", "gruneisen_parameter": 3.1, "slope_cm-1_per_GPa": 19.6, "kinetic_energy_and_motion": "F 100%"}, {"frequency_cm-1": 137, "symmetry": "Bu", "allowed_in": "infrared", "gruneisen_parameter": 1.2, "slope_cm-1_per_GPa": 9.1, "kinetic_energy_and_motion": "F 99%"}, {"frequency_cm-1": 150, "symmetry": "Au", "allowed_in": "infrared", "gruneisen_parameter": 0.8, "slope_cm-1_per_GPa": 6.7, "kinetic_energy_and_motion": "F 62%, Sb 38%"}, {"frequency_cm-1": 157, "symmetry": "Bu", "allowed_in": "infrared", "gruneisen_parameter": 0.0, "slope_cm-1_per_GPa": -0.2, "kinetic_energy_and_motion": "F 62%, Sb 38%"}, {"frequency_cm-1": 171, "symmetry": "Ag", "allowed_in": "Raman", "gruneisen_parameter": 1.6, "slope_cm-1_per_GPa": 14.4, "kinetic_energy_and_motion": "F 100%"}, {"frequency_cm-1": 180, "symmetry": "Bg", "allowed_in": "Raman", "gruneisen_parameter": 0.97, "slope_cm-1_per_GPa": 9.2, "kinetic_energy_and_motion": "F 100%"}, {"frequency_cm-1": 186, "symmetry": "Ag", "allowed_in": "Raman", "gruneisen_parameter": 0.89, "slope_cm-1_per_GPa": 8.7, "kinetic_energy_and_motion": "F 100%"}, {"frequency_cm-1": 203, "symmetry": "Bu", "allowed_in": "infrared", "gruneisen_parameter": 0.51, "slope_cm-1_per_GPa": 5.5, "kinetic_energy_and_motion": "F 99%"}, {"frequency_cm-1": 227, "symmetry": "Au", "allowed_in": "infrared", "gruneisen_parameter": 0.05, "slope_cm-1_per_GPa": 0.6, "kinetic_energy_and_motion": "F 87%"}, {"frequency_cm-1": 246, "symmetry": "Bu", "allowed_in": "infrared", "gruneisen_parameter": 0.31, "slope_cm-1_per_GPa": 4.0, "kinetic_energy_and_motion": "F 83%, Sb 17%"}, {"frequency_cm-1": 249, "symmetry": "Au", "allowed_in": "infrared", "gruneisen_parameter": 0.05, "slope_cm-1_per_GPa": 0.7, "kinetic_energy_and_motion": "F 80%, Sb 20%"}, {"frequency_cm-1": 264, "symmetry": "Bg", "allowed_in": "Raman", "gruneisen_parameter": 0.38, "slope_cm-1_per_GPa": 5.3, "kinetic_energy_and_motion": "F 100%"}, {"frequency_cm-1": 264, "symmetry": "Bu", "allowed_in": "infrared", "gruneisen_parameter": 0.12, "slope_cm-1_per_GPa": 1.7, "kinetic_energy_and_motion": "F 78%, Sb 22%"}, {"frequency_cm-1": 301, "symmetry": "Au", "allowed_in": "infrared", "gruneisen_parameter": 0.27, "slope_cm-1_per_GPa": 4.3, "kinetic_energy_and_motion": "F 75%, Sb 25%"}, {"frequency_cm-1": 304, "symmetry": "Ag", "allowed_in": "Raman", "gruneisen_parameter": 0.37, "slope_cm-1_per_GPa": 5.9, "kinetic_energy_and_motion": "F 100%"}, {"frequency_cm-1": 310, "symmetry": "Bg", "allowed_in": "Raman", "gruneisen_parameter": 0.52, "slope_cm-1_per_GPa": 8.5, "kinetic_energy_and_motion": "F 100%"}, {"frequency_cm-1": 336, "symmetry": "Ag", "allowed_in": "Raman", "gruneisen_parameter": 0.52, "slope_cm-1_per_GPa": 9.3, "kinetic_energy_and_motion": "F 100%"}, {"frequency_cm-1": 380, "symmetry": "Au", "allowed_in": "infrared", "gruneisen_parameter": 0.33, "slope_cm-1_per_GPa": 6.6, "kinetic_energy_and_motion": "F 55%, Sb 45%"}, {"frequency_cm-1": 464, "symmetry": "Bu", "allowed_in": "infrared", "gruneisen_parameter": 0.25, "slope_cm-1_per_GPa": 6.0, "kinetic_energy_and_motion": "F 96%; stretches Sb–F"}, {"frequency_cm-1": 500, "symmetry": "Bg", "allowed_in": "Raman", "gruneisen_parameter": 0.16, "slope_cm-1_per_GPa": 4.3, "kinetic_energy_and_motion": "F 100%; stretches Sb–F"}, {"frequency_cm-1": 619, "symmetry": "Ag", "allowed_in": "Raman", "gruneisen_parameter": 0.08, "slope_cm-1_per_GPa": 2.5, "kinetic_energy_and_motion": "F 100%; stretches Sb–F"}, {"frequency_cm-1": 622, "symmetry": "Bg", "allowed_in": "Raman", "gruneisen_parameter": 0.07, "slope_cm-1_per_GPa": 2.3, "kinetic_energy_and_motion": "F 100%; stretches Sb–F"}, {"frequency_cm-1": 665, "symmetry": "Ag", "allowed_in": "Raman", "gruneisen_parameter": 0.1, "slope_cm-1_per_GPa": 3.6, "kinetic_energy_and_motion": "F 100%; stretches Sb–F"}, {"frequency_cm-1": 666, "symmetry": "Bg", "allowed_in": "Raman", "gruneisen_parameter": 0.11, "slope_cm-1_per_GPa": 3.8, "kinetic_energy_and_motion": "F 100%; stretches Sb–F"}, {"frequency_cm-1": 704, "symmetry": "Bu", "allowed_in": "infrared", "gruneisen_parameter": 0.06, "slope_cm-1_per_GPa": 2.3, "kinetic_energy_and_motion": "F 79%, Sb 21%; stretches Sb–F"}, {"frequency_cm-1": 707, "symmetry": "Bu", "allowed_in": "infrared", "gruneisen_parameter": 0.08, "slope_cm-1_per_GPa": 3.1, "kinetic_energy_and_motion": "F 79%, Sb 21%; stretches Sb–F"}, {"frequency_cm-1": 709, "symmetry": "Au", "allowed_in": "infrared", "gruneisen_parameter": 0.07, "slope_cm-1_per_GPa": 2.5, "kinetic_energy_and_motion": "F 78%, Sb 22%; stretches Sb–F"}, {"frequency_cm-1": 720, "symmetry": "Au", "allowed_in": "infrared", "gruneisen_parameter": 0.12, "slope_cm-1_per_GPa": 4.5, "kinetic_energy_and_motion": "F 77%, Sb 23%; stretches Sb–F"}], "bulk_modulus_GPa": 19, "percent_change_of_axes_for_1_percent_of_volume": {"a": 0.33, "b": 0.51, "c": 0.12}}, "ground_state": {"method": "r²SCAN+rVV10", "program": "dft", "energy_above_hull_meV_per_atom": 0, "magnetic_order": "none"}, "notes_on_the_results": {"notes": ["A separate calculation of its harmonic spectrum, by frozen waves, found no imaginary mode at its own wavevectors.", "The remaining notes are on the crystal's structure and ground state.", "The crystal's relaxation moved far from the starting structure."]}, "run_times": {"this_property": ["r²SCAN+rVV10 relaxation in a fixed cell, 7 runs (12 atoms, 240 k-points): from 8 s (1 step) to 20 s (4 steps) on 16 vCPUs (AMD EPYC), summing to 93 s.", "r²SCAN+rVV10 finite-difference Γ-point phonons with their ground state, 3 runs (12 atoms, 60 k-points): 34 to 48 s each on 16 vCPUs, summing to 2.2 min.", "Together these used 59 vCPU-minutes."]}}